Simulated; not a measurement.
{"formula": "RbAuI3", "space_group": "C2/m", "property": "the band gap as a Kohn–Sham gap plus an explicit derivative discontinuity", "method": {"name": "the GLLB-SC potential, starting from the crystal as relaxed in r²SCAN+rVV10", "program": "GPAW 26.7.0", "run_in": "GLLB-SC", "in_general": "Kuisma and colleagues' potential (2010) models exact exchange, and jumps when an electron is added. It runs self-consistently on the ground state's structure, in any antiferromagnetic order, without spin–orbit coupling. Against measured gaps (Tran and Blaha's list, 2017), at measured cells, ours err by 0.35 eV without bias for 29 common s–p semiconductors. They average 0.8 eV too high for 19 wide-gap insulators, and 0.9 too low for four copper(I) compounds. GPAW gives the levels and the discontinuity, and our own scripts find the band edges. Any check in JDFTx uses pseudopotentials from an atomic solver of our own, since it can't read GPAW's files."}, "structure": {"cell": {"a": 13.411, "b": 7.923, "c": 8.559, "beta": 119.11}, "sites": [["Rb", "4i", 0.2265, 0, 0.7223], ["Au", "2a", 0, 0, 0], ["Au", "2d", 0, 0.5, 0.5], ["I", "4i", 0.2221, 0, 0.1485], ["I", "8j", 0.0355, 0.2625, 0.3094]], "relaxed_in": "r²SCAN+rVV10", "starting_structure": "a measured one from the Crystallography Open Database"}, "values": {"band_gap_in_GLLB-SC_in_eV": 0.93, "excess_of_the_least_direct_gap_over_the_band_gap_in_GLLB-SC_in_eV": 0.08}, "notes_on_the_results": {"notes": ["Band gap in GLLB-SC, by GPAW, on the structure that r²SCAN+rVV10 gave: 0.93 eV, indirect, from a point near k = (0.67, 0, −0.44) to a point near k = (0, 0.5, 0). The least direct gap is 1.01 eV, at a point near k = (0, 0.5, 0). Here k is in the reciprocal axes of the conventional cell.", "The Kohn–Sham levels lie 0.64 eV apart, and the derivative discontinuity raises the empty ones by 0.30 eV.", "Band gap in r²SCAN+rVV10 itself, by our DFT code in the ground state: 0.58 eV, indirect, from a point near k = (0.67, 0, −0.44) to a point near k = (0, 0.5, 0)."]}, "run_times": {"this_calculation": ["GPAW, GLLB-SC ground state and band-edge search (10 atoms, 48 k-points): 2.9 min on 16 vCPUs (Intel Xeon)."]}}